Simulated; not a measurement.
{"formula": "LaNbPt2Sn2", "space_group": "Pmn2_1", "property": "Bader charges", "method": {"name": "r²SCAN, with Bader's analysis of the density", "program": "our DFT code", "known_error": "In our tests on over 100 crystals, our DFT code's and VASP's mean charges of an element differed by 0.01 e in the median, and by about 0.3 e at most, in perchlorates, where our DFT code's match a calculation with all the electrons."}, "notes": ["Sites are numbered by element in the order of the structure's list, and are given only where an element's atoms differ by 0.05 e or more.", "A Bader charge is not an oxidation state: in a salt it's usually smaller, and in an alloy it also counts how the atoms share the space.", "Our own script averages the atoms' charges, and gives any maximum of the density on a bond between two like atoms of a non-metal or metalloid to those atoms.", "The values leave out spin–orbit coupling.", "The remaining notes are on the crystal's structure and ground state.", "In an intermetallic compound, boride, carbide or silicide of a transition metal, the gap in r²SCAN can be too wide as well as too narrow."], "values": {"mean_charges_e": {"La": 1.53, "Nb": 1.45, "Pt": -1.62, "Sn": 0.13}, "charges_of_unlike_sites_e": {"Pt1": -1.66, "Pt2": -1.57, "Sn1": -0.03, "Sn2": 0.29}, "mean_basin_volumes_Å3": {"La": 22.0, "Nb": 15.9, "Pt": 26.7, "Sn": 24.8}}, "structure": {"cell": {"a": 4.552, "b": 9.373, "c": 6.598}, "sites": [["La", "2a", 0, 0.1182, 0], ["Nb", "2a", 0, 0.6165, 0.001], ["Pt", "2a", 0, 0.3953, 0.7376], ["Pt", "2a", 0, 0.8356, 0.7768], ["Sn", "2a", 0, 0.1477, 0.5075], ["Sn", "2a", 0, 0.6182, 0.4841]], "relaxed_in": "r²SCAN", "starting_structure": "a calculated one from the Open Quantum Materials Database"}, "ground_state": {"method": "r²SCAN", "program": "our DFT code", "energy_above_hull_meV_per_atom": 19, "magnetic_order": "none"}, "run_times": {"this_property": ["Our DFT code, r²SCAN single point with Bader charges (12 atoms, 140 k-points): 64 s on 4 vCPUs (AMD EPYC)."]}}